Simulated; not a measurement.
{"formula": "Sr4CoIr3O12", "space_group": "P-1", "property": "electric field gradients and quadrupole couplings", "method": {"name": "r²SCAN+U (U = 2.3 eV on Co)", "program": "dft", "known_error": "These runs use the DFT code's usual PAW data, as the ground state did."}, "notes": ["The gradients are for atoms at rest. Vzz is the tensor's principal value of largest size. A coupling is the size of eQVzz/h, for the isotope's tabulated quadrupole moment Q (Stone, IAEA, INDC(NDS)-0833, 2021). A site's number counts its element's sites in the structure's order.", "Spin–orbit coupling is left out, which can move the gradients at and beside Ir. In our tests it moved some heavy elements' by next to nothing, and Bi's in Bi₂Se₃ by over half.", "The gradients are those of the magnetic state, whose order, uneven filling of the orbitals or slight distortion can give a site a gradient or an asymmetry that the structure's symmetry forbids. Where it makes a site's atoms differ, the largest is given. An NQR line leaves out the hyperfine field of that order, which would split it.", "The gradient at Ir depends on how its open d shell is filled, which spin–orbit coupling, left out here, can change. In our tests on four salts of Fe with nearly degenerate d orbitals, the splittings were mostly 1.6 to 3 times too large.", "The remaining notes are on the crystal's structure and ground state.", "The magnetic orders were compared without spin–orbit coupling, which is strong on Ir, and can change which is lowest.", "r²SCAN+U can choose the wrong magnetic order, or give one to a crystal that really has none."], "caution": "The crystal's structure or ground state is in some doubt; see the notes after the results.", "structure": {"cell": {"a": 5.619, "b": 5.569, "c": 7.846, "alpha": 90.8, "beta": 90.16, "gamma": 89.98}, "sites": [["Sr", "2i", 0.0046, 0.5205, 0.2405], ["Sr", "2i", 0.5043, 0.0166, 0.2399], ["Co", "1a", 0, 0, 0], ["Ir", "1b", 0, 0, 0.5], ["Ir", "1e", 0.5, 0.5, 0], ["Ir", "1h", 0.5, 0.5, 0.5], ["O", "2i", 0.0452, 0.0043, 0.7425], ["O", "2i", 0.1932, 0.3051, 0.4764], ["O", "2i", 0.2485, 0.2639, 0.0232], ["O", "2i", 0.2662, 0.7533, 0.0257], ["O", "2i", 0.3039, 0.8071, 0.4722], ["O", "2i", 0.4403, 0.507, 0.7514]], "relaxed_in": "r²SCAN+U (U = 2.3 eV on Co)", "starting_structure": "a calculated one from the Materials Project"}, "values": {"sites": {"Sr1": {"Vzz_1e21_V_per_m2": 4.92, "asymmetry": 0.16, "isotope": "87Sr", "quadrupole_coupling_size_MHz": 36.3, "highest_NQR_line_MHz": 6.04}, "Sr2": {"Vzz_1e21_V_per_m2": 5.63, "asymmetry": 0.09, "isotope": "87Sr", "quadrupole_coupling_size_MHz": 41.6, "highest_NQR_line_MHz": 6.92}, "Co": {"Vzz_1e21_V_per_m2": 9.19, "asymmetry": 0.56, "isotope": "59Co", "quadrupole_coupling_size_MHz": 93.3, "highest_NQR_line_MHz": 19.3}, "Ir1": {"Vzz_1e21_V_per_m2": -8.76, "asymmetry": 0.14, "Vzz_axis": "at 22° to its shortest bond (to O)", "isotope": "191Ir", "quadrupole_coupling_size_MHz": 173, "highest_NQR_line_MHz": 86.7}, "Ir2": {"Vzz_1e21_V_per_m2": 16.9, "asymmetry": 0.2, "Vzz_axis": "towards a neighbouring O", "isotope": "191Ir", "quadrupole_coupling_size_MHz": 334, "highest_NQR_line_MHz": 168}, "Ir3": {"Vzz_1e21_V_per_m2": 11.3, "asymmetry": 0.38, "Vzz_axis": "towards a neighbouring O", "isotope": "191Ir", "quadrupole_coupling_size_MHz": 224, "highest_NQR_line_MHz": 115}, "O1": {"Vzz_1e21_V_per_m2": 7.45, "asymmetry": 0.14, "isotope": "17O", "quadrupole_coupling_size_MHz": 4.61, "highest_NQR_line_MHz": 1.38}, "O2": {"Vzz_1e21_V_per_m2": 13.8, "asymmetry": 0.02, "isotope": "17O", "quadrupole_coupling_size_MHz": 8.52, "highest_NQR_line_MHz": 2.56}, "O3": {"Vzz_1e21_V_per_m2": 9.25, "asymmetry": 0.03, "isotope": "17O", "quadrupole_coupling_size_MHz": 5.73, "highest_NQR_line_MHz": 1.72}, "O4": {"Vzz_1e21_V_per_m2": 8.98, "asymmetry": 0.01, "isotope": "17O", "quadrupole_coupling_size_MHz": 5.56, "highest_NQR_line_MHz": 1.67}, "O5": {"Vzz_1e21_V_per_m2": 13.9, "asymmetry": 0.05, "isotope": "17O", "quadrupole_coupling_size_MHz": 8.58, "highest_NQR_line_MHz": 2.57}, "O6": {"Vzz_1e21_V_per_m2": 13.2, "asymmetry": 0.07, "isotope": "17O", "quadrupole_coupling_size_MHz": 8.16, "highest_NQR_line_MHz": 2.45}}}, "ground_state": {"method": "r²SCAN+U", "program": "dft", "energy_above_hull_meV_per_atom": 22, "magnetic_order": "ferromagnetic"}, "notes_on_the_results": {"notes": ["By Löwdin's projections in the DFT code, Ir1's d orbitals hold 6.84 electrons, and dxy + dx²−y² − (dxz + dyz)/2 − dz² is +0.24, with z along the axis of Vzz; Ir2's d orbitals hold 6.74 electrons, and dxy + dx²−y² − (dxz + dyz)/2 − dz² is −0.07, with z along the axis of Vzz; Ir3's d orbitals hold 7.06 electrons, and dxy + dx²−y² − (dxz + dyz)/2 − dz² is +0.18, with z along the axis of Vzz. These counts move charge from anions to cations, so they compare only between sites with like neighbours, and to about 0.03 electron. A positive imbalance makes Vzz more positive, but uneven p orbitals, which aren't counted, often outweigh it.", "The gradient at Ir1, Ir2 and Ir3 is less sure than the known error says.", "At Sr1, Sr2, Co, O1, O2, O3, O4, O5 and O6, a coarser mesh of k-points may change the gradient by up to a quarter, or by 0.04 × 10²¹ V/m² where it is small.", "The remaining notes are on the crystal's structure and ground state.", "The electrons with a U may settle in several states, and this is the lowest that a search found in this cell.", "The crystal comes out as a metal with its U, which suits insulators: a U favours moments, and an order of charges or orbitals that would open a gap can be missed.", "Spin–orbit coupling takes the ground state's density of states at the Fermi level from 0.15 to 0.37 per eV per atom."]}, "run_times": {"this_property": ["r²SCAN+U single point with electric field gradients (20 atoms, 768 k-points, spin-polarised): 8.0 min on 16 vCPUs (Intel Xeon).", "r²SCAN+U single point with electric field gradients on a coarser k-mesh as a check (20 atoms, 350 k-points, spin-polarised): 2.1 min on 16 vCPUs (Intel Xeon).", "r²SCAN+U single point (20 atoms, 448 k-points, spin-polarised): 3.0 min on 16 vCPUs (AMD EPYC).", "Together these used 3.5 vCPU-hours."]}}